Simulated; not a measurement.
{"formula": "MnV3S8", "space_group": "P6_3mc", "property": "band gap", "method": {"name": "HSE06, without phonons or spin–orbit coupling", "program": "dft", "known_error": "In our tests on 44 magnetic insulators of 3d metals, HSE06 missed the measured gap, mostly an edge of absorption, by 0.7 eV on average, and was usually too wide."}, "notes": ["HSE06's band edges were sought on its k-mesh, at points where the ground state's bands lie at or near their edges, and where its own levels pointed to a narrower gap. So a place that symmetry doesn't fix is usually taken from those bands, and is only rough.", "HSE06 can open a false gap in a magnetic chalcogenide, pnictide or intermetallic compound of V, Cr, Fe, Co or Ni that is really a metal, or make a real gap far too wide: in one of our tests three times the measured one.", "Coordinates of k are in the reciprocal axes of the conventional cell.", "The remaining notes are on the crystal's structure and ground state.", "r²SCAN can give a metal moments that are too large, or that the real one lacks, and can choose the wrong order."], "caution": "The crystal's structure or ground state is in some doubt; see the notes after the results.", "values": {"band_gap_eV": 0.18, "gap_type": "direct", "valence_top_at": "near k = (0.08, 0, 0)", "conduction_bottom_at": "near k = (0.08, 0, 0)", "least_direct_gap_eV": 0.18}, "structure": {"cell": {"a": 6.748, "c": 11.079}, "sites": [["Mn", "2b", "1/3", "2/3", 0], ["V", "6c", 0.1818, 0.8182, 0.2685], ["S", "2a", 0, 0, 0.1628], ["S", "2b", "1/3", "2/3", 0.403], ["S", "6c", 0.1694, 0.8306, 0.8732], ["S", "6c", 0.4897, 0.5103, 0.1307]], "relaxed_in": "r²SCAN", "starting_structure": "a calculated one from the Alexandria database"}, "ground_state": {"method": "r²SCAN", "program": "dft", "energy_above_hull_meV_per_atom": 70, "band_gap_eV": 0.0, "magnetic_order": "ferromagnetic"}, "notes_on_the_results": {"notes": ["Both edges belong to the majority spin.", "The remaining notes are on the crystal's structure and ground state.", "The ground state's bands, in r²SCAN, touch or overlap only slightly, and that functional can close a real gap."]}, "run_times": {"this_property": ["HSE06 single point with band energies, 4 runs (24 atoms, 48 k-points, spin-polarised): from 2.8 min (bands at 3 k-points) to 5.5 min (bands at 14 k-points) on 16 vCPUs (AMD EPYC), summing to 16 min.", "HSE06 single point with band energies (24 atoms, 48 k-points, bands at 7 k-points, spin-polarised): 1.9 min on 32 vCPUs (AMD EPYC).", "PBEsol+U single point, 4 runs (24 atoms, 18 k-points, spin-polarised): 3.2 to 10 min each on 4 vCPUs (AMD EPYC), summing to 28 min.", "PBEsol+U search for the lowest filling of the orbitals (24 atoms, 18 k-points, spin-polarised, light settings): 21 min on 4 vCPUs (AMD EPYC).", "PBEsol+U single point, 3 runs (24 atoms, 18 k-points, spin-polarised): 31 to 75 s each on 4 vCPUs (AMD EPYC), summing to 2.8 min.", "Together these used 8.8 vCPU-hours."]}}